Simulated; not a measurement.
{"formula": "Li3Sc2NpS6", "space_group": "C2/m", "property": "refractive index and optical absorption", "method": {"name": "r²SCAN by independent particles, moved to HSE06's gap, without excitons, local fields, phonons or spin–orbit coupling", "program": "dft", "known_error": "We have no test on magnets, and in our tests on 54 other crystals with direct gaps over 1.2 eV, it missed the refractive index measured below the gap by 3% on average."}, "notes": ["Spin–orbit coupling, which is left out, splits a partly filled f shell, and may change the gap and this spectrum markedly.", "The onsets share the error of HSE06's gap. We have no test on such magnets, and in our tests on four magnetic dioxides of actinides HSE06 missed the measured gap by 0.3 eV on average.", "The remaining notes are on the crystal's structure and ground state.", "A partly filled 5f shell has several states in r²SCAN, and a calculation can end in one that is up to 0.1 eV per atom above the lowest, with another gap and another ranking of the magnetic orders.", "The ground state's moments on neptunium are the spins alone, without the orbital moments that spin–orbit coupling brings. The real moments on neptunium, and their order, may be quite different, or they may vanish.", "r²SCAN puts the filled 5f levels of neptunium too high and the empty ones too low, so the real gap may be much wider than r²SCAN's.", "r²SCAN can choose the wrong magnetic order, or give one to a crystal that really has none."], "caution": "Some of these results are doubtful; see the notes after them.", "values": {"refractive_index_at_long_wavelengths": 2.54, "electronic_permittivity": 6.44, "refractive_index_at_589_nm": 2.88, "refractive_index_at_589_nm_by_polarisation": {"nearly perpendicular to the ab plane": 2.46, "at 15° from a": 3.12, "at 16° from b": 3.04}, "birefringence_at_long_wavelengths": 0.35, "birefringence_at_589_nm": 0.654, "abbe_number": null, "onset_of_direct_absorption_at_1_per_μm_eV": 1.7, "onset_above_band_gap_eV": 0.15, "onset_of_direct_absorption_at_10_per_μm_eV": 2.03, "direct_absorption_at_589_nm_per_μm": 12, "efficiency_of_an_ideal_solar_cell_0.5_μm_thick_by_direct_absorption_percent": 26.0}, "structure": {"cell": {"a": 6.601, "b": 11.434, "c": 6.496, "beta": 109.67}, "sites": [["Li", "2a", 0, 0, 0], ["Li", "4g", 0, 0.3282, 0], ["Sc", "4h", 0, 0.1661, 0.5], ["Np", "2d", 0, 0.5, 0.5], ["S", "4i", 0.229, 0, 0.7459], ["S", "8j", 0.2431, 0.1761, 0.2572]], "relaxed_in": "r²SCAN", "starting_structure": "a calculated one from the Alexandria database"}, "ground_state": {"method": "r²SCAN", "program": "dft", "energy_above_hull_meV_per_atom": 26, "magnetic_order": "antiferromagnetic"}, "notes_on_the_results": {"notes": ["Every transition is moved up by 0.90 eV, which makes the least direct gap 1.57 eV, as in HSE06. That is also its band gap, to within 0.02 eV.", "The transition across r²SCAN's least direct gap is forbidden or nearly so: its Kane energy 2|p|²/m is under 0.01 eV. The first transition at that point whose mean Kane energy is 1 eV or more lies 2.68 eV higher.", "Some polarisation reaches 1 per μm at 1.68 eV, and at 1.94 eV all of them do, a spread of 0.27 eV. The first polarisation lies at 32° from a and the last at 38° from c, 89° apart.", "Up to 9 eV, the mean ε₂, smoothed by 0.1 eV, has peaks of 3.4 at 2.3 eV, 9.6 at 4.4 eV and 7.7 at 6.4 eV.", "Light of 589 nm lies above the direct gap, so the index there is the real part of a complex one, which we haven't tested and which can change fast with the wavelength. The mean index doesn't rise from 656 nm to 486, where it is 2.98 and 2.45, so it has no Abbe number.", "Sunlight (AM1.5G) offers 27.2 mA/cm² above the band gap of 1.55 eV, of which a film 500 nm thick on a mirror, with no reflection at its front, absorbs 22.6. With only the radiative loss of a perfect absorber with that gap, a film's efficiency would be 26.0%. That is as uncertain as the absorption near the edge.", "The shift exceeds the gap that it corrects, so the strength of the absorption near the edge is uncertain. Where that absorption is strong, the index is uncertain too, even at long wavelengths. In a magnet one shift for all transitions is crude, and those within an ion's own shell, which colour many such crystals, are missing. Its magnetic order, with its orbitals, has less symmetry than the given structure, and so adds to any difference between polarisations. Domains, or warmth, would average that part out. With Np, spin–orbit coupling could lower the edge by anything from almost nothing to about 1.2 eV, and no value from this spectrum is corrected for that. If p, d or f levels of Np form a band edge, spin–orbit coupling mixes them, which can brighten a weak or forbidden transition, though not one that parity forbids, and can shrink the spread between polarisations. r²SCAN misplaces the f levels of Np, so the transitions from or to them are unreliable."]}, "run_times": {"this_property": ["HSE06 single point with band energies, 2 runs (24 atoms, 18 k-points, bands at 7 k-points, spin-polarised): 29 min to 1.9 h each on 16 vCPUs (Intel Xeon).", "PBEsol+U single point, 2 runs (24 atoms, 8 k-points, spin-polarised): 16 s to 3.5 min each on 4 vCPUs (Intel Xeon).", "PBEsol+U search for the lowest filling of the orbitals (24 atoms, 8 k-points, spin-polarised, light settings): 2.3 min on 4 vCPUs (Intel Xeon).", "r²SCAN single point with independent-particle optics, with its SCF unconverged, 2 runs (24 atoms, 96 k-points, spin-polarised): 6.4 min (1 k-point for the optics, 78 empty bands) and 14 min (134 empty bands) on 16 vCPUs (Intel Xeon).", "r²SCAN single point with independent-particle optics, 2 runs (24 atoms, 96 k-points, spin-polarised): 8.3 min (1 k-point for the optics, 78 empty bands) and 38 min (134 empty bands, k·p interpolation between the k-points) on 32 vCPUs (Intel Xeon).", "Together these used 68 vCPU-hours."]}}